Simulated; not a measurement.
{"formula": "Y4ScS4", "space_group": "I4/m", "property": "Bader charges", "method": {"name": "r²SCAN, with Bader's analysis of the density", "program": "our DFT code", "known_error": "In our tests on over 100 crystals, our DFT code's and VASP's mean charges of an element differed by 0.01 e in the median, and by about 0.3 e at most, in perchlorates, where our DFT code's match a calculation with all the electrons."}, "notes": ["A Bader charge is not an oxidation state: in a salt it's usually smaller, and in an alloy it also counts how the atoms share the space.", "Our own script averages the atoms' charges, and gives any maximum of the density on a bond between two like atoms of a non-metal or metalloid to those atoms.", "Electrons between the atoms, as in an electride, count as an atom's unless the density has a maximum there."], "structure": {"cell": {"a": 8.514, "c": 5.487}, "sites": [["Y", "8h", 0.2016, 0.4015, 0], ["Sc", "2a", 0, 0, 0], ["S", "8h", 0.0953, 0.7072, 0]], "relaxed_in": "r²SCAN", "starting_structure": "a calculated one from the Alexandria database"}, "values": {"mean_charges_e": {"Y": 1.49, "Sc": 1.16, "S": -1.78}, "mean_basin_volumes_Å3": {"Y": 18.4, "Sc": 17.8, "S": 26.8}}, "ground_state": {"method": "r²SCAN", "program": "our DFT code", "energy_above_hull_meV_per_atom": 48, "magnetic_order": "none"}, "run_times": {"this_property": ["Our DFT code, r²SCAN single point with Bader charges (9 atoms, 500 k-points): 21 s on 4 vCPUs (AMD EPYC)."]}}